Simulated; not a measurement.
{"formula": "C", "space_group": "R-3m", "property": "shifts of the vibrations at Γ with pressure", "method": {"name": "harmonic modes at Γ, from force constants by displacements in r²SCAN+rVV10, in cells with 2% less and more volume, with the shape and atoms relaxed", "program": "The DFT code, with our own scripts for the modes and their slopes", "known_error": "In our only test on a metal, Sb, the slope was nearly twice the measured one, while in 14 insulators without moments, half of 62 measured slopes, all under 10 cm⁻¹ per GPa, were met within 0.4."}, "notes": ["A Grüneisen parameter is −d ln ν/d ln V, and a slope is that times the frequency over the bulk modulus, both at zero pressure and 0 K.", "A line whose frequency is imaginary or zero is given no shift.", "In our tests, two codes' Grüneisen parameters differed by up to 0.15 for lines above 170 cm⁻¹, and mostly by up to 0.4 for those from 90 to 150, and none under 90 was compared. For a line near 90 cm⁻¹ that pressure softens fast, they were −5.9 and −4.4.", "A negative frequency is an imaginary one.", "The k-points can move a metal's low modes far: in our tests a denser mesh raised one by half in one metal, and made a large imaginary one real in another.", "Wavevectors q are in the reciprocal axes of the conventional cell."], "caution": "Some of these results are doubtful; see the notes after them.", "structure": {"cell": {"a": 2.455, "c": 20.621}, "sites": [["C", "6c", 0, 0, 0.0811], ["C", "6c", 0, 0, 0.2523]], "relaxed_in": "r²SCAN+rVV10", "starting_structure": "a calculated one from the Materials Project"}, "values": {"highest_mode_slope_cm-1_per_GPa": 4.2, "highest_mode_gruneisen_parameter": 0.1, "least_gruneisen_parameter_of_modes_from_50_cm-1": -0.02, "modes": [{"frequency_cm-1": -12, "symmetry": "Eg", "allowed_in": "Raman", "gruneisen_parameter": null, "slope_cm-1_per_GPa": null}, {"frequency_cm-1": 132, "symmetry": "A1g", "allowed_in": "Raman", "gruneisen_parameter": 6.2, "slope_cm-1_per_GPa": 22.4}, {"frequency_cm-1": 884, "symmetry": "A1g", "allowed_in": "Raman", "gruneisen_parameter": -0.02, "slope_cm-1_per_GPa": -0.5}, {"frequency_cm-1": 885, "symmetry": "A2u", "allowed_in": "infrared", "gruneisen_parameter": -0.02, "slope_cm-1_per_GPa": -0.6}, {"frequency_cm-1": 1589, "symmetry": "Eg", "allowed_in": "Raman", "gruneisen_parameter": 0.13, "slope_cm-1_per_GPa": 5.5, "kinetic_energy_and_motion": "stretches C–C"}, {"frequency_cm-1": 1592, "symmetry": "Eu", "allowed_in": "infrared", "gruneisen_parameter": 0.1, "slope_cm-1_per_GPa": 4.2, "kinetic_energy_and_motion": "stretches C–C"}], "bulk_modulus_GPa": 37, "percent_change_of_axes_for_1_percent_of_volume": {"a": 0.03, "c": 0.94}}, "measured": ["Measured on C (diamond, Fd-3m): bulk modulus 442 GPa.", "Measured on C (diamond, Fd-3m): bulk modulus 420 GPa (single crystal).", "Measured on C (diamond, Fd-3m): bulk modulus 443 GPa (298 K)."], "ground_state": {"method": "r²SCAN+rVV10", "program": "dft", "energy_above_hull_meV_per_atom": 6, "magnetic_order": "none"}, "notes_on_the_results": {"notes": ["If it's really a metal, free electrons largely hide the infrared lines.", "The lowest frequency is too near zero to tell whether the crystal would distort, since for such a vibration a real one under 37 cm⁻¹ can't be told from an imaginary one.", "Its harmonic spectrum, by frozen waves, has a mode of 34i cm⁻¹ at q = (0, 0, 3/2), so the crystal may distort at 0 K, and all of this is for the undistorted structure.", "The remaining notes are on the crystal's structure and ground state.", "The crystal's relaxation moved far from the starting structure.", "Another structure of this formula, a measured one (COD 1200018) in space group R-3m too but with its atoms arranged differently, lies 6 meV per atom below the crystal.", "The ground state's bands, in r²SCAN+rVV10, touch or overlap only slightly, and that functional can close a real gap."]}, "run_times": {"this_property": ["r²SCAN+rVV10 relaxation in a fixed cell, 5 runs (4 atoms, 1,323 k-points): from 7 s to 8 s (both of those: 1 step) on 4 vCPUs (AMD EPYC), summing to 39 s.", "r²SCAN+rVV10 finite-difference Γ-point phonons with their ground state, 3 runs (4 atoms, 6,272 k-points): 44 to 54 s each on 16 vCPUs (AMD EPYC), summing to 2.5 min.", "Together these used 42 vCPU-minutes."]}}